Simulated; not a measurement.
{"formula": "AgIn2", "space_group": "I4/mcm", "property": "orbital make-up of the electronic states", "method": {"name": "r²SCAN, with Löwdin's projections of the states", "program": "our DFT code", "known_error": "In our tests on 61 crystals, our DFT code and VASP agreed within 0.05 eV on a centre and 1 point on a share nine times in ten, but another choice of orbitals often changes a share by 10 to 60% of itself, and typically moves a centre by 0.1 eV, or by 0.3 for an early metal's d and 0.7 for a metal's p."}, "notes": ["Our DFT code projects the states on free atoms' orbitals, made orthogonal by Löwdin's method, and our own script averages over energy, so counts and shares are approximate.", "A shell's centre is the mean energy of the middle 80% of its filled states, over all its element's atoms, and its marks are the means around their 10% and 90% points. Its count includes its share of the bonds, so a formally empty shell has one too.", "Energies are from the Fermi level, and states are counted down to −12 eV, or −17 for In 5s and In 5p. A shell may have gaps between its marks, so its centre is a mean and needn't be a level. Weight in a distant band can pull a mark far out, and the centre too.", "Densities of states are of both spins, and are converged to about 5%, except beside narrow peaks and in dips. Those at the Fermi level are averaged over about 0.1 eV, so beside a steep edge they take in its tail.", "The rest of the states lies in shells that aren't named, such as most elements' outer s, or in no orbital, as between the atoms. Most metals' empty p shells aren't projected on, so their neighbours' counts and shares take in part of that weight.", "These states are calculated without spin–orbit coupling, which would split In 5p.", "The remaining notes are on the crystal's structure and ground state.", "A real form can lie above another if it is made at high pressure or temperature. DFT can also misrank two forms, as r²SCAN puts rutile above anatase, and hcp Co above bcc."], "values": {"filled_shells": {"Ag 4d": {"electrons_per_atom": 9.7, "centre_eV": -5.46, "lower_mark_eV": -6.4, "upper_mark_eV": -4.4}, "In 5s": {"electrons_per_atom": 1.3, "centre_eV": -4.93, "lower_mark_eV": -8.3, "upper_mark_eV": -1.2}, "In 5p": {"electrons_per_atom": 1.9, "centre_eV": -3.39, "lower_mark_eV": -7.5, "upper_mark_eV": -0.5}}, "states_at_the_fermi_level_per_eV_per_atom": 0.38, "mean_states_per_eV_per_atom_in_ranges_from_the_fermi_level": {"−1.5 to 0 eV": 0.38, "−0.3 to 0 eV": 0.4, "0 to 0.3 eV": 0.34, "0 to 1.5 eV": 0.34}, "shares_at_the_fermi_level_percent": {"In 5p": 69, "In 5s": 18, "Ag 4d": 5, "the rest": 9}, "states_at_the_fermi_level_per_eV_per_atom_of_its_element": {"Ag 4d": 0.054, "In 5s": 0.1, "In 5p": 0.39}}, "structure": {"cell": {"a": 6.896, "c": 5.656}, "sites": [["Ag", "4a", 0, 0, 0.25], ["In", "8h", 0.1548, 0.6548, 0]], "relaxed_in": "r²SCAN", "starting_structure": "a measured one from the Crystallography Open Database"}, "ground_state": {"method": "r²SCAN", "program": "our DFT code", "energy_above_hull_meV_per_atom": 19, "magnetic_order": "none"}, "notes_on_the_results": {"notes": ["Within 1.5 eV of the Fermi level the density of states, per eV and atom and averaged over about 0.1 eV, is highest (0.42) at −0.35 eV. Within 1.5 eV of the Fermi level it is lowest (0.29) at +0.45 eV.", "The remaining notes are on the crystal's structure and ground state.", "The crystal lies 19 meV per atom above another structure of this formula, one built by analogy with a form of AuIn₂, in space group Fm-3m."]}, "run_times": {"this_property": ["Our DFT code, r²SCAN single point with density of states (6 atoms, 8×8×8 k-mesh, 15×15×15 k-mesh for the density of states): 9 s on 16 vCPUs (AMD EPYC)."]}}